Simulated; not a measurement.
{"formula": "BaGdCl5", "space_group": "C2/c", "property": "phonon spectrum", "method": {"name": "harmonic phonons by finite displacements in r²SCAN+rVV10", "program": "The DFT code for the forces and phonopy 4.13 for the interpolation, with our own scripts for the force constants and sums", "known_error": "In our tests of r²SCAN on magnetic insulators, mostly with a U, the highest optical frequency at Γ, without any longitudinal shift, was typically 1% from the measured one and at worst 35% (17 crystals), and the entropy, which lacks the spins' part, up to 22% too low (4)."}, "notes": ["The force constants are from frozen waves at 6 distinct wavevectors, on a superlattice that is at least 11 Å across.", "The LO–TO splitting is from Born charges and ε∞ found by perturbation theory with PBEsol, on the crystal as relaxed in PBEsol, so the longitudinal modes and the highest frequency are less sure than the rest.", "The optical frequencies at Γ are without the shift of the longitudinal modes.", "The sums over the modes are given whether or not the crystal survives to each temperature, and leave out anharmonicity, thermal expansion and the spins' part.", "An instability between the calculated wavevectors could be missed, as could a weak one to a uniform strain.", "The Debye temperature is that of a Debye spectrum with the same mean frequency, and can lie far from the usual one, which rests on the sound waves.", "The dispersion's lines are in the reciprocal axes of the conventional cell, and run from Γ up to the wave that doubles the primitive cell. A point with * is interpolated, which is least sure for the lowest branches, and can make a real mode imaginary. At ζ = 0 the longitudinal modes have their shift for that direction.", "Wavevectors q are in the reciprocal axes of the conventional cell. After ≡ comes the shortest equivalent one.", "The remaining notes are on the crystal's structure and ground state.", "The gap of a halide in r²SCAN+rVV10 is typically 25 to 35% too narrow, by our tests.", "r²SCAN+rVV10 can choose the wrong magnetic order, or give one to a crystal that really has none."], "caution": "The crystal's structure or ground state is in some doubt; see the notes after the results.", "values": {"has_imaginary_modes": false, "highest_frequency_cm-1": 286, "optical_frequencies_at_gamma_cm-1": [29, 51, 64, 68, 71, 74, 82, 88, 94, 105, 109, 118, 120, 123, 124, 135, 139, 140, 146, 146, 151, 157, 163, 166, 179, 184, 190, 191, 195, 200, 203, 215, 218, 223, 234, 244, 245, 263, 267], "highest_longitudinal_frequency_at_gamma_cm-1": 284, "frequencies_at_zone_boundary_cm-1": {"q = (1, 0, 0) ≡ (0, 1, 0)": [16, 23, 29, 41, 59, 62, 64, 71, 77, 86, 87, 89, 104, 107, 114, 115, 125, 128, 134, 140, 143, 145, 150, 156, 160, 163, 166, 176, 190, 193, 198, 201, 205, 207, 214, 219, 226, 245, 246, 246, 264, 286], "q = (1/2, 1/2, 1/2)": [43, 45, 56, 67, 71, 73, 75, 82, 84, 88, 100, 102, 106, 110, 114, 115, 119, 123, 139, 140, 149, 151, 155, 158, 165, 169, 173, 175, 182, 187, 191, 197, 211, 213, 215, 218, 221, 221, 246, 248, 262, 263], "q = (1/2, 1/2, 0)": [45, 46, 56, 57, 62, 68, 80, 84, 92, 93, 97, 97, 98, 103, 110, 114, 121, 125, 134, 135, 138, 147, 154, 155, 158, 169, 169, 180, 183, 185, 188, 197, 200, 209, 214, 225, 228, 235, 246, 254, 258, 269], "q = (0, 0, 1/2)": [45, 45, 54, 54, 56, 56, 67, 67, 78, 78, 98, 98, 108, 108, 114, 114, 129, 129, 134, 134, 153, 153, 155, 155, 176, 176, 177, 177, 181, 181, 195, 195, 206, 206, 218, 218, 228, 228, 248, 248, 262, 262], "q = (1, 0, 1/2) ≡ (0, 1, 1/2)": [50, 50, 52, 52, 58, 58, 65, 65, 90, 90, 96, 96, 102, 102, 113, 113, 131, 131, 137, 137, 150, 150, 152, 152, 168, 168, 178, 178, 182, 182, 200, 200, 207, 207, 217, 217, 225, 225, 248, 248, 265, 265]}, "dispersion_cm-1": {"(ζ, 0, 0)": {"ζ = 0": [0, 0, 0, 29, 51, 64, 68, 73, 74, 87, 88, 94, 105, 116, 118, 120, 124, 132, 135, 139, 140, 147, 151, 153, 163, 166, 172, 184, 190, 191, 195, 198, 203, 214, 215, 218, 234, 236, 244, 245, 263, 267], "ζ = 1/2*": [45, 47, 55, 57, 64, 67, 81, 83, 93, 93, 95, 97, 101, 101, 112, 113, 121, 126, 134, 134, 139, 147, 153, 155, 158, 169, 173, 178, 183, 184, 190, 192, 206, 206, 214, 225, 230, 233, 246, 254, 258, 269], "ζ = 1": [16, 23, 29, 41, 59, 62, 64, 71, 77, 86, 87, 89, 104, 107, 114, 115, 125, 128, 134, 140, 143, 145, 150, 156, 160, 163, 166, 176, 190, 193, 198, 201, 205, 207, 214, 219, 226, 245, 246, 246, 264, 286]}, "(0, ζ, 0)": {"ζ = 0": [0, 0, 0, 29, 51, 64, 68, 71, 74, 82, 88, 100, 105, 109, 118, 120, 123, 124, 139, 140, 146, 147, 148, 155, 157, 163, 166, 179, 190, 191, 193, 200, 203, 215, 215, 218, 223, 244, 245, 247, 263, 284], "ζ = 1/2*": [12, 18, 26, 35, 48, 61, 64, 79, 79, 81, 90, 91, 104, 111, 113, 120, 122, 126, 137, 139, 145, 145, 150, 156, 158, 163, 166, 178, 190, 192, 197, 199, 204, 211, 215, 218, 225, 245, 245, 247, 263, 285], "ζ = 1": [16, 23, 29, 41, 59, 62, 64, 71, 77, 86, 87, 89, 104, 107, 114, 115, 125, 128, 134, 140, 143, 145, 150, 156, 160, 163, 166, 176, 190, 193, 198, 201, 205, 207, 214, 219, 226, 245, 246, 246, 264, 286]}, "(0, 0, ζ)": {"ζ = 0": [0, 0, 0, 38, 51, 64, 68, 74, 74, 83, 88, 94, 105, 109, 118, 120, 124, 135, 137, 139, 140, 147, 151, 155, 163, 166, 167, 184, 190, 191, 192, 195, 203, 213, 215, 218, 234, 244, 244, 245, 263, 267], "ζ = 1/4*": [24, 31, 44, 47, 57, 62, 64, 66, 74, 87, 89, 102, 105, 109, 116, 119, 124, 132, 135, 138, 142, 152, 155, 159, 162, 169, 171, 181, 187, 188, 192, 193, 204, 212, 216, 220, 231, 237, 246, 246, 262, 265], "ζ = 1/2": [45, 45, 54, 54, 56, 56, 67, 67, 78, 78, 98, 98, 108, 108, 114, 114, 129, 129, 134, 134, 153, 153, 155, 155, 176, 176, 177, 177, 181, 181, 195, 195, 206, 206, 218, 218, 228, 228, 248, 248, 262, 262]}}, "density_of_states": {"bin_width_cm-1": 20, "percent_of_modes": [0, 2, 8, 8, 10, 11, 8, 10, 10, 9, 8, 6, 6, 4, 0]}, "mean_frequency_cm-1": 147, "mean_frequency_by_element_cm-1": {"Ba": 79, "Gd": 107, "Cl": 168}, "debye_temperature_of_the_mean_frequency_K": 282, "widest_gap_cm-1": 0, "zero_point_energy_meV_per_atom": 27.3, "vibrational_free_energy_meV_per_atom": {"50 K": 26, "100 K": 22, "200 K": -1, "298 K": -34, "600 K": -180, "1000 K": -433}, "vibrational_entropy_J_per_K_mol_atoms": {"50 K": 4.9, "100 K": 13.9, "200 K": 27.9, "298 K": 37.2, "600 K": 54.2, "1000 K": 66.8}, "isochoric_heat_capacity_J_per_K_mol_atoms": {"50 K": 8.8, "100 K": 17.2, "200 K": 22.4, "298 K": 23.8, "600 K": 24.6, "1000 K": 24.8}, "isochoric_specific_heat_at_298_K_J_per_g_K": 0.352, "mean_on_site_force_constant_N_per_m": {"Ba": 60, "Gd": 136, "Cl": 66}, "rms_displacement_along_one_axis_at_298_K_Å": {"Ba": 0.124, "Gd": 0.099, "Cl": 0.123}, "rms_displacement_along_one_axis_at_0_K_Å": {"Ba": 0.043, "Gd": 0.036, "Cl": 0.058}, "rms_displacement_by_axis_at_298_K_Å": {"Ba": {"a": 0.117, "b": 0.115, "c": 0.139}, "Gd": {"a": 0.105, "b": 0.096, "c": 0.096}, "Cl": {"a": 0.119, "b": 0.124, "c": 0.126}}}, "structure": {"cell": {"a": 5.503, "b": 19.169, "c": 6.802, "beta": 92.89}, "sites": [["Ba", "4e", 0, 0.1721, 0.25], ["Gd", "4e", 0, 0.4224, 0.25], ["Cl", "4e", 0, 0.8711, 0.25], ["Cl", "8f", 0.0074, 0.3108, 0.9959], ["Cl", "8f", 0.2453, 0.4678, 0.598]], "relaxed_in": "r²SCAN+rVV10", "starting_structure": "a calculated one from the Materials Project"}, "ground_state": {"method": "r²SCAN+rVV10", "program": "dft", "energy_above_hull_meV_per_atom": 0, "magnetic_order": "ferromagnetic", "kind_of_order_is_decided_in_this_method": false}, "notes_on_the_results": {"notes": ["The zone's boundary is listed only where a wave doubles the cell. The softest mode there has 65% of its kinetic energy on Ba and 33% on Cl. Ba moves furthest.", "The spectrum has no gap wider than 6 cm⁻¹.", "The forces are those of its calculated ferromagnetic order at 0 K.", "The remaining notes are on the crystal's structure and ground state.", "The magnetic order is undecided, since the lowest states are too close to rank with confidence."]}, "run_times": {"this_property": ["r²SCAN+rVV10 single point, 101 runs (spin-polarised): from 13 s (14 atoms, 48 k-points) to 49 s (28 atoms, 24 k-points) on 16 vCPUs (AMD EPYC), summing to 54 min.", "PBEsol single point (14 atoms, 36 k-points, spin-polarised): 22 s on 4 vCPUs (AMD EPYC).", "PBEsol single point (14 atoms, 135 k-points, spin-polarised): 9 s on 16 vCPUs (AMD EPYC).", "PBEsol relaxation (14 atoms, 36 k-points, spin-polarised, 5 steps): 12 s on 16 vCPUs (AMD EPYC).", "PBEsol single point with band energies, 2 runs (14 atoms, 135 k-points, spin-polarised): 19 s (bands at 27 k-points) and 31 s (bands at 86 k-points) on 16 vCPUs (AMD EPYC).", "PBEsol DFPT permittivity and Born charges with their ground state (14 atoms, 40 k-points, further k-points of its own for the field's response, spin-polarised): 50 s on 16 vCPUs (AMD EPYC).", "phonopy, phonon spectrum and thermal properties from given force constants (14 atoms): 5 s on 4 vCPUs (AMD EPYC).", "phonopy, phonon density of states from given force constants (14 atoms): 3 s on 4 vCPUs (AMD EPYC).", "phonopy, phonon dispersion from given force constants (14 atoms): 2 s on 4 vCPUs (AMD EPYC).", "Together these used 15 vCPU-hours."]}}